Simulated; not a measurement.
{"formula": "CeScO3", "space_group": "Pnma", "property": "dielectric response", "method": {"name": "r²SCAN+U (U = 1 eV on Ce) finite displacements for the vibrations and the Born charges, by forces and Berry phases, and HSE06 perturbation theory for the electronic permittivity, at 0 K, in its magnetic order", "program": "dft", "known_error": "In our tests of this method on magnetic insulators in which HSE06 gave a value, most of them with a U, the electronic permittivity was typically 5% from the measured one (12 crystals, whose mean errors reached 10%), and the static one typically 7% (15, many measured at room temperature, whose mean errors reached 21%)."}, "notes": ["Perturbation theory here doesn't take r²SCAN with spin, so the electronic permittivity is HSE06's, on the same structure.", "The indices and the reflectance, at normal incidence, hold well below the gap and above the vibrations, and the polarisability is by Clausius and Mossotti's relation. A single permittivity is a mean over directions, and the single index and the reflectance follow from the mean electronic permittivity. The principal indices are listed lowest first, and the birefringence is their spread.", "Tensors have x along a and y in the plane of a and b, and a Born tensor is that of the atom at its site's listed position, with a row for each direction of the field. An element's sites are numbered in the structure's order.", "The listed frequencies are harmonic, at Γ and transverse, with each degenerate set given once. Stability away from Γ wasn't calculated.", "The remaining notes are on the crystal's structure and ground state.", "In our tests on UO₂, CeO₂ and CeF₃, the gap in r²SCAN+U was about 1 to 3 eV too narrow (against the measured gaps in Chen and Kaltsoyannis, J. Phys. Chem. C 126, 11426, 2022; Lukens et al., Chemical Science, 2023; and Itoh et al., Journal of Luminescence, 2009).", "r²SCAN+U can choose the wrong magnetic order, or give one to a crystal that really has none."], "caution": "Some of these results are doubtful; see the notes after them.", "structure": {"cell": {"a": 5.808, "b": 8.049, "c": 5.626}, "sites": [["Ce", "4c", 0.0527, 0.25, 0.4877], ["Sc", "4a", 0, 0, 0], ["O", "4c", 0.4623, 0.25, 0.6045], ["O", "8d", 0.201, 0.5546, 0.6999]], "relaxed_in": "r²SCAN+U (U = 1 eV on Ce)", "starting_structure": "a calculated one from the Materials Project"}, "values": {"static_permittivity": null, "electronic_permittivity": 4.43, "ionic_permittivity": null, "refractive_index": 2.1, "principal_refractive_indices": [2.098, 2.104, 2.111], "birefringence": 0.013, "reflectance_below_the_gap": 0.127, "electronic_polarisability_Å3_per_formula_unit": 8.37, "static_permittivity_tensor": null, "electronic_permittivity_tensor": [[4.46, 0, 0], [0, 4.4, 0], [0, 0, 4.43]], "born_charges_e": [{"site": "Ce", "mean": 4.24, "tensor": [[4.19, 0, 0.19], [0, 4.23, 0], [0.35, 0, 4.31]]}, {"site": "Sc", "mean": 4.16, "tensor": [[4.16, -0.27, 0.21], [-0.19, 4.23, 0.15], [0.06, 0.05, 4.08]]}, {"site": "O1", "mean": -2.77, "tensor": [[-2.37, 0, -0.37], [0, -3.11, 0], [-0.44, 0, -2.82]]}, {"site": "O2", "mean": -2.82, "tensor": [[-2.99, 0.24, 0.33], [0.25, -2.68, -0.15], [0.32, 0, -2.79]]}], "infrared_active_frequencies_cm-1": [47, 107, 111, 157, 178, 184, 232, 265, 273, 273, 277, 314, 314, 323, 326, 348, 353, 380, 410, 449, 454, 468, 477, 502, 532], "permittivity_that_each_adds": null, "other_optical_frequencies_cm-1": [75, 108, 112, 112, 127, 143, 151, 161, 186, 207, 218, 231, 241, 282, 290, 296, 325, 337, 347, 356, 404, 408, 412, 446, 467, 469, 475, 478, 499, 603, 641, 660], "highest_polar_longitudinal_frequency_cm-1": 671}, "ground_state": {"method": "r²SCAN+U", "program": "dft", "energy_above_hull_meV_per_atom": 0, "magnetic_order": "antiferromagnetic", "kind_of_order_is_decided_in_this_method": false}, "notes_on_the_results": {"notes": ["The static permittivity is too unsure to count as a result. It rests on a polar vibration so soft, at 47 cm⁻¹, that a small error in the forces would change it by more than a fifth. As calculated, the static permittivity would be 27.0 along a, 272 along b and 29.7 along c, with a mean of 110. The polar vibrations' mean frequency, weighted by what each adds and taken over inverse squares, is only roughly 52 cm⁻¹.", "The lowest optical vibration's kinetic energy is 73% O and 24% Ce, and the highest one's 100% O.", "The structure's symmetry forbids piezoelectricity.", "For comparison, the crystal was relaxed again and calculated wholly in PBEsol, with a U of 4 eV on Ce. Its volume there is 1.5% smaller. Its gap on the k-mesh is then 2.92 eV. That gives a mean electronic permittivity of 5.14 and a static one of 30.9, with the lowest vibration at 88 cm⁻¹. That relaxation, and any run in PBEsol with phonons or Berry phases, count in this record's times, but not in its values.", "The remaining notes are on the crystal's structure and ground state.", "Learned potentials relaxed some other structures of this formula and put them higher, and DFT didn't calculate them, so one may still be lower.", "The magnetic order is undecided, since the lowest states are too close to rank with confidence.", "The gap depends on the order: in r²SCAN+U and on the same k-points, another state, with a net moment of 0.5 μB per formula unit, has a gap that is 0.16 eV narrower."]}, "run_times": {"this_property": ["r²SCAN+U finite-difference Γ-point phonons with their ground state (20 atoms, 72 k-points, spin-polarised): 50 min on 16 vCPUs (AMD EPYC).", "r²SCAN+U single point with Berry-phase polarisation, 18 runs (20 atoms, 100 k-points, spin-polarised): 81 s to 5.1 min each on 16 vCPUs (AMD EPYC), summing to 59 min.", "HSE06 single point (20 atoms, 24 k-points, spin-polarised): 5.5 min on 16 vCPUs (AMD EPYC).", "HSE06 DFPT permittivity and Born charges with their ground state (20 atoms, 24 k-points, spin-polarised): 30 min on 32 vCPUs (AMD EPYC).", "PBEsol+U single point, 5 runs (20 atoms, spin-polarised): from 28 s (24 k-points, light settings) to 3.3 min (150 k-points) on 4 vCPUs (AMD EPYC), summing to 6.8 min.", "PBEsol+U search for the lowest filling of the orbitals, 2 runs (20 atoms, 12 k-points, spin-polarised, light settings): 24 to 46 s each on 4 vCPUs (AMD EPYC).", "PBEsol+U relaxation (20 atoms, 36 k-points, spin-polarised, 8 steps): 88 s on 16 vCPUs (AMD EPYC).", "PBEsol+U single point with band energies, 2 runs (20 atoms, 150 k-points, spin-polarised): 46 s (bands at 14 k-points) and 58 s (bands at 72 k-points) on 16 vCPUs (AMD EPYC).", "PBEsol+U DFPT Γ-point phonons, permittivity and Born charges with their ground state (20 atoms, 72 k-points, 288-point k-mesh for the field's response in a reduced basis, spin-polarised): 67 min on 16 vCPUs (AMD EPYC).", "Together these used 66 vCPU-hours."]}}